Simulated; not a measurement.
{"formula": "ZnCl2", "space_group": "I-42d", "property": "refractive index and optical absorption", "method": {"name": "r²SCAN+rVV10 by independent particles, moved to HSE06's gap, without excitons, local fields, phonons or spin–orbit coupling", "program": "dft", "known_error": "In our tests on 54 crystals with direct gaps over 1.2 eV, it missed the refractive index measured below the gap by 3% on average, while Abbe numbers were about a quarter too high, and absorption near the edge was often only half the measured."}, "notes": ["The onsets rest on HSE06's gap, which is too narrow in such halides, and leave out excitons, which lower a real edge and so take back part of that error. In our tests on five, that gap lay from 1.5 eV under the measured edge of absorption to 0.3 above it.", "The remaining notes are on the crystal's structure and ground state.", "The gap of a halide in r²SCAN+rVV10 is typically 25 to 35% too narrow, by our tests."], "values": {"refractive_index_at_long_wavelengths": 1.76, "electronic_permittivity": 3.08, "refractive_index_at_589_nm": 1.78, "birefringence_at_long_wavelengths": 0.001, "birefringence_at_589_nm": 0.001, "abbe_number": 43, "onset_of_direct_absorption_at_1_per_μm_eV": 5.62, "onset_above_band_gap_eV": 0.03, "onset_of_direct_absorption_at_10_per_μm_eV": 6.24, "direct_absorption_at_589_nm_per_μm": 0, "efficiency_of_an_ideal_solar_cell_0.5_μm_thick_by_direct_absorption_percent": 0.0}, "measured": ["Measured: refractive index 1.713 (α, at 589 nm, higher of two principal indices)."], "structure": {"cell": {"a": 5.287, "c": 10.303}, "sites": [["Zn", "4a", 0, 0, 0], ["Cl", "8d", 0.2503, 0.25, 0.125]], "relaxed_in": "r²SCAN+rVV10", "starting_structure": "a calculated one from the Materials Project"}, "ground_state": {"method": "r²SCAN+rVV10", "program": "dft", "energy_above_hull_meV_per_atom": 0, "magnetic_order": "none"}, "notes_on_the_results": {"notes": ["Every transition is moved up by 0.99 eV, which makes the least direct gap 5.59 eV, as in HSE06. That is also its band gap.", "The transition across r²SCAN+rVV10's least direct gap, at Γ, is allowed: its Kane energy 2|p|²/m is 2.46 eV, as a mean over polarisations (0.00 across c and 7.4 along c). Another strong transition lies only 0.04 eV higher, and isn't counted.", "The polarisations' onsets lie close together: their spread, from where one reaches 1 per μm to where all do, is 0.03 eV.", "Up to 13 eV, the mean ε₂, smoothed, has peaks of 2.9 at 7.5 eV, 5.0 at 10.5 eV, 4.8 at 11.6 eV and 5.5 at 12.5 eV."]}, "run_times": {"this_property": ["HSE06 single point with band energies (6 atoms, 32 k-points, bands at 2 k-points): 9 s on 16 vCPUs (AMD EPYC).", "r²SCAN+rVV10 single point with independent-particle optics, 2 runs (6 atoms, 147 k-points): 18 s (1 k-point for the optics, 16 empty bands) and 54 s (28 empty bands) on 4 vCPUs (AMD EPYC).", "Together these used 7.2 vCPU-minutes."]}}